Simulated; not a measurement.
{"formula": "OsSbSe", "space_group": "P2_1/c", "property": "orbital make-up of the electronic states", "method": {"name": "r²SCAN, with Löwdin's projections of the states", "program": "our DFT code", "known_error": "In our tests on 61 crystals, our DFT code and VASP agreed within 0.05 eV on a centre and 1 point on a share nine times in ten, but another choice of orbitals often changes a share by 10 to 60% of itself, and typically moves a centre by 0.1 eV, or by 0.3 for an early metal's d and 0.7 for a metal's p."}, "notes": ["Our DFT code projects the states on free atoms' orbitals, made orthogonal by Löwdin's method, and our own script averages over energy, so counts and shares are approximate.", "A shell's centre is the mean energy of the middle 80% of its filled states, over all its element's atoms, and its marks are the means around their 10% and 90% points. Its count includes its share of the bonds, so a formally empty shell has one too.", "Energies are from the valence-band top, and states are counted down to −12 eV, or −17 for Sb 5s, Sb 5p and Se 4p. A shell may have gaps between its marks, so its centre is a mean and needn't be a level. Weight in a distant band can pull a mark far out, and the centre too.", "The shares of the highest filled and the lowest empty state are means over any states that are degenerate with them. Those within 0.3 eV can differ, since a flatter band nearby can outweigh that state.", "The rest of the states lies in shells that aren't named, such as most elements' outer s, or in no orbital, as between the atoms. Most metals' empty p shells aren't projected on, so their neighbours' counts and shares take in part of that weight.", "These states are calculated without spin–orbit coupling, which would split Os 5d, Sb 5p and Se 4p.", "The remaining notes are on the crystal's structure and ground state.", "The gap in r²SCAN is typically 20 to 30% too narrow, by our tests.", "With spin–orbit coupling a gap in r²SCAN is usually too narrow, so it needn't be nearer the real one than the gap without."], "structure": {"cell": {"a": 6.414, "b": 6.338, "c": 6.454, "beta": 112.8}, "sites": [["Os", "4e", 0.2131, 0.0053, 0.2001], ["Sb", "4e", 0.3553, 0.635, 0.121], ["Se", "4e", 0.1502, 0.1331, 0.8175]], "relaxed_in": "r²SCAN", "starting_structure": "a calculated one from the Materials Project"}, "values": {"filled_shells": {"Os 5d": {"electrons_per_atom": 7.1, "centre_eV": -2.35, "lower_mark_eV": -5.5, "upper_mark_eV": -0.6}, "Sb 5s": {"electrons_per_atom": 1.7, "centre_eV": -9.28, "lower_mark_eV": -10.9, "upper_mark_eV": -4.7}, "Sb 5p": {"electrons_per_atom": 3.1, "centre_eV": -3.23, "lower_mark_eV": -7.3, "upper_mark_eV": -0.9}, "Se 4p": {"electrons_per_atom": 4.2, "centre_eV": -4.47, "lower_mark_eV": -6.9, "upper_mark_eV": -1.4}}, "shares_within_0.3_eV_of_the_valence_band_top_percent": {"Os 5d": 70, "Sb 5p": 12, "Se 4p": 12, "Sb 5s": 1, "the rest": 5}, "shares_within_0.3_eV_of_the_conduction_band_bottom_percent": {"Os 5d": 56, "Se 4p": 22, "Sb 5p": 10, "Sb 5s": 4, "the rest": 7}, "shares_of_the_highest_filled_state_percent": {"Os 5d": 71, "Se 4p": 13, "Sb 5p": 11, "Sb 5s": 1, "the rest": 4}, "shares_of_the_lowest_empty_state_percent": {"Os 5d": 68, "Se 4p": 24, "Sb 5p": 6, "the rest": 3}}, "ground_state": {"method": "r²SCAN", "program": "our DFT code", "energy_above_hull_meV_per_atom": 0, "magnetic_order": "none"}, "run_times": {"this_property": ["Our DFT code, r²SCAN single point with density of states (12 atoms, 100 k-points, 900-point k-mesh for the density of states): 40 s on 16 vCPUs (AMD EPYC)."]}}